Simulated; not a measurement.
{"formula": "Rb2Hg(HF2)F4", "space_group": "C2/m", "property": "magnetic ordering temperature, exchange couplings and magnons", "method": {"name": "r²SCAN linear response, with a classical Monte Carlo", "program": "The DFT code and UppASD 6.0.2", "known_error": "Our tests had too few crystals with such spins to give its error."}, "notes": ["These values belong to the calculated collinear order, which may well not be the real one, and another order would have others.", "The spins are turned slightly, with all the electrons free to relax, and the energy is mapped on E = −Σ J e·e over pairs of unit vectors, so a positive J favours parallel spins.", "The response is on a k-mesh of 75 points, with 212 empty bands and a smearing of 0.05 eV.", "The Curie–Weiss temperature is much rougher than an ordering temperature, and can have the wrong sign where couplings compete.", "An element's sites are numbered as they come in the structure.", "The values leave out spin–orbit coupling.", "The remaining notes are on the crystal's structure and ground state.", "r²SCAN can choose the wrong magnetic order, or give one to a crystal that really has none."], "caution": "Some of these results are doubtful; see the notes after them.", "values": {"neel_temperature_K": null}, "structure": {"cell": {"a": 7.24, "b": 9.581, "c": 5.548, "beta": 121.64}, "sites": [["Rb", "4g", 0, 0.2865, 0], ["Hg", "2c", 0, 0, 0.5], ["H", "2d", 0, 0.5, 0.5], ["F", "4h", 0, 0.2144, 0.5], ["F", "4i", 0.1809, 0, 0.9346], ["F", "4i", 0.38, 0, 0.5755]], "relaxed_in": "r²SCAN", "starting_structure": "a calculated one from the Alexandria database"}, "ground_state": {"method": "r²SCAN", "program": "dft", "energy_above_hull_meV_per_atom": 26, "magnetic_order": "antiferromagnetic", "kind_of_order_is_decided_in_this_method": false}, "notes_on_the_results": {"notes": ["None of the figures below is given as a value, since its spins lie on molecules or small clusters, whose atoms turn together, and the model takes each atom for a spin of its own.", "In this calculation it is an insulator. Its spins are Hg 0.48, F1 0.13 and F2 0.13 μB, with what they induce around them.", "The chief couplings in meV, each with the first atom's number of such neighbours and how their spins lie: Hg–F2 +85.4 (2 at 2.05 Å, parallel); Hg–F1 +83.9 (2 at 2.05 Å, parallel); F1–F2 +19.5 (2 at 2.90 Å, parallel), +0.01 (2 at 3.88 Å, half opposed); F2–F2 −0.23 (1 at 3.06 Å, opposed), +4.0 (1 at 4.11 Å, parallel); F1–F1 −0.03 (2 at 3.68 Å, half opposed), +4.4 (1 at 4.11 Å, parallel).", "All of one atom's couplings add up to: Hg +339, F1 +127, F2 +128 meV. In such a sum each counts as positive where it favours this order. The model fades them out between 7 and 14 Å, and each sum is of the faded ones, though the chief couplings are given whole. In the model, parallel spins lie 0.06 meV per spin above this order, with the structure held.", "In the model this order is stable against every small turn, so no spiral, canting or other order lies lower.", "In a classical Monte Carlo (UppASD) it is disordered even at a twenty-fifth of the 744 K of mean field, so no ordering temperature or magnons are given. Its couplings of over a twentieth of the strongest join the spins only into small groups. The Curie–Weiss temperature is +580 K for these classical spins.", "With the same couplings, quantum spins that all had one S would have mean-field and Curie–Weiss temperatures (S + 1)/S times as large as these classical ones. But the model's moments differ in size, and if the real spins do too, no such factor holds.", "The remaining notes are on the crystal's structure and ground state.", "The magnetic order is undecided, since the lowest states are too close to rank with confidence.", "The gap depends on the order: in r²SCAN and on the same k-points, another state, with a net moment of 1.0 μB per formula unit, has a gap that is 0.09 eV narrower.", "At its size, the gap in r²SCAN is typically 20 to 40% too narrow, by our tests, and can be under half the real one."]}, "run_times": {"this_property": ["r²SCAN single point (20 atoms, 60 k-points, spin-polarised, light settings): 13 s on 16 vCPUs (Intel Xeon).", "r²SCAN single point with exchange couplings (20 atoms, 75 k-points, spin-polarised): 13 min on 16 vCPUs (Intel Xeon).", "UppASD, classical Heisenberg Monte Carlo temperature scan with the model's ground state and spin waves (10 spins and 1,714 couplings per cell, supercells of some thousands of spins): 6 s on 16 vCPUs (Intel Xeon).", "Together these used 3.6 vCPU-hours."]}}